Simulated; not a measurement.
{"formula": "La2O3", "space_group": "Ia-3", "property": "a dopant's or impurity's charge states, levels and formation energy", "of": {"defect": "Pd on La's site", "site": ["La", "8a", 0, 0, 0]}, "series": ["Guests on La's site in La2O3 (Ia-3)", "Pd on La's site in different crystals"], "results": {"r²SCAN": {"method": {"name": "r²SCAN supercell at one k-point, searched from several starting structures in PBEsol, corrected for its size, and set against HSE06's band edges, with the energies of the states that are stable or nearly so from a larger supercell of 160 atoms", "program": "VASP 6.6.1 for the supercells and the alignment of the band edges, and our DFT code for the host's permittivities, gap in HSE06 and competing phases, with our own scripts for the search, the relaxations and the size correction", "known_error": "As it's run here, against 33 measured levels of 4d and 5d metals on a site (21 in Si or Ge), this method was 0.18 eV off on average, or 14% of the gap (35% at worst), and mostly too high, where guessing mid-gap is 26% off. Any that it didn't find in the gap (5) count as at its edge. That passed our mark. The tests of the method as it's run here weren't blind: the calculation, and our rules for which values count, were refined after results on those cases had been seen, though nothing was fitted to them. Formation energies were checked only for 8 interstitial 3d metals in Si, and were 0.43 eV (16%) from measured ones on average, and mostly too low.", "formation_energies": "They are VASP's, all lowered by 0.08 eV, which is our DFT code's difference from it on single points at a charge of −1, each with its own elements. That is because VASP's PAW files here are lighter. At a charge of +4 the shifted energy still lies about 0.13 eV above our DFT code's."}, "values": {"host_band_gap_in_HSE06_eV": 4.92, "stable_charges": [3, 2, 1, 0, -1, -2, -3], "further_charges_may_be_stable": true, "transition_levels": [{"charges": "+3/+2", "above_valence_band_eV": null, "below_conduction_band_eV": null}, {"charges": "+2/+1", "above_valence_band_eV": 0.62, "below_conduction_band_eV": 4.3}, {"charges": "+1/0", "above_valence_band_eV": 2.14, "below_conduction_band_eV": 2.78}, {"charges": "0/-1", "above_valence_band_eV": 2.17, "below_conduction_band_eV": 2.75}, {"charges": "-1/-2", "above_valence_band_eV": 2.87, "below_conduction_band_eV": 2.05}, {"charges": "-2/-3", "above_valence_band_eV": 2.98, "below_conduction_band_eV": 1.94}], "formation_energy_with_fermi_level_at_valence_band_top_eV": {"+3": null, "+2": -0.12, "+1": 0.5, "0": 2.64, "-1": 4.81, "-2": 7.69, "-3": 10.67}, "formation_energy_with_fermi_level_in_mid_gap_eV": 2.35, "growth_for_these_energies": {"favours_the_defect": "most", "chemical_potentials_from_elements_at_0_K_eV": {"Pd": -0.51, "La": -7.53}, "in_equilibrium_with": ["O₂ gas at 1000 K and 1 bar", "solid La₂Pd₂O₅ from the Materials Project"]}, "unpaired_electrons": {"+3": null, "+2": 1, "+1": 0, "0": 1, "-1": null, "-2": 1, "-3": 0}}, "bader_charges": {"method": "Bader's partition of r²SCAN's density in our DFT code, on VASP's structures and spins, in units of e. They are usually much smaller than formal charges.", "by_the_cell's_charge": {"+4": {"guest": 1.52, "atom_that_it_replaces": 2.11, "nearest_neighbours": [{"element": "O", "count": 6, "mean_charge": -0.92, "in_the_perfect_crystal": -1.4}]}, "+3": {"guest": 1.62, "atom_that_it_replaces": 2.11, "nearest_neighbours": [{"element": "O", "count": 6, "mean_charge": -1.09, "in_the_perfect_crystal": -1.4}]}, "+2": {"guest": 1.55, "atom_that_it_replaces": 2.11, "nearest_neighbours": [{"element": "O", "count": 6, "mean_charge": -1.14, "in_the_perfect_crystal": -1.4}]}, "+1": {"guest": 1.42, "atom_that_it_replaces": 2.11, "nearest_neighbours": [{"element": "O", "count": 6, "mean_charge": -1.2, "in_the_perfect_crystal": -1.4}]}, "0": {"guest": 1.18, "atom_that_it_replaces": 2.11, "nearest_neighbours": [{"element": "O", "count": 5, "mean_charge": -1.25, "in_the_perfect_crystal": -1.4}]}, "−1": {"guest": 0.82, "atom_that_it_replaces": 2.11, "nearest_neighbours": [{"element": "O", "count": 4, "mean_charge": -1.28, "in_the_perfect_crystal": -1.4}]}, "−2": {"guest": 0.41, "atom_that_it_replaces": 2.11, "nearest_neighbours": [{"element": "O", "count": 3, "mean_charge": -1.29, "in_the_perfect_crystal": -1.4}]}, "−3": {"guest": -0.07, "atom_that_it_replaces": 2.11, "nearest_neighbours": [{"element": "O", "count": 2, "mean_charge": -1.31, "in_the_perfect_crystal": -1.4}]}}}, "second_code": {"method": "Our DFT code repeated the stable states in r²SCAN as single points on VASP's structures and spins, with its own PAW files and its own energies of the elements. It then searched each for a lower electronic state, with the spin free and the atoms held. The structures, the band edges, any change in a larger supercell and any hydrogen-like estimate are taken from the first calculation, so those aren't checked.", "levels_above_valence_band": {"(+2/+1)": {"VASP_eV": 0.62, "dft_eV": 0.66, "difference_as_percent_of_the_gap": 0.7}, "(+1/0)": {"VASP_eV": 2.14, "dft_eV": 2.17, "difference_as_percent_of_the_gap": 0.5}, "(0/−1)": {"VASP_eV": 2.17, "dft_eV": 2.19, "difference_as_percent_of_the_gap": 0.4}, "(−1/−2)": {"VASP_eV": 2.87, "dft_eV": 2.86, "difference_as_percent_of_the_gap": -0.2}, "(−2/−3)": {"VASP_eV": 2.98, "dft_eV": 2.98, "difference_as_percent_of_the_gap": -0.1}}, "formation_energy_from_the_elements_in_mid_gap": {"VASP_eV": 9.44, "dft_eV": 9.36, "difference_as_percent": -0.8}, "search_by_charge": {"+4": "It found no state more than 0.05 eV lower.", "+3": "It found no state more than 0.05 eV lower.", "+2": "It found no state more than 0.05 eV lower.", "+1": "It found no state more than 0.05 eV lower.", "0": "It found no state more than 0.05 eV lower.", "−1": "It found no state more than 0.05 eV lower.", "−2": "It found no state more than 0.05 eV lower.", "−3": "It found no state more than 0.05 eV lower."}}, "g0w0": {"method": "Our DFT code ran G₀W₀ from r²SCAN, without spin–orbit coupling, on the host's own cell, with a k-mesh of 2×2×2, and on the defect's closed shells, with the supercell's 80 sites and one k-point. A closed shell's quasiparticle gives the level with the atoms held, and our own code corrects that for the cell's size, taking its charge as a point. VASP's energy of the relaxation that follows is added where an electron leaves, and subtracted where one arrives. A level that takes several electrons at once is the mean of its steps. These levels weren't converged in the cell's size or checked against measurements, and a d or f level can depend strongly on the functional from which G₀W₀ starts.", "host's_gap_eV": 5.26, "levels": {"(+2/+1)": {"r²SCAN's_level_as_percent_of_HSE06's_gap": 13, "G₀W₀'s_level_above_its_valence_band_eV": 0.39, "as_percent_of_its_gap": 7, "steps": [{"from_charge": 1, "to_charge": 2, "G₀W₀'s_level_with_the_atoms_held_eV": 0.04, "r²SCAN's_relaxation_energy_eV": 0.37, "change_in_a_larger_supercell_eV": -0.02}]}, "(+1/0)": {"r²SCAN's_level_as_percent_of_HSE06's_gap": 43, "G₀W₀'s_level_above_its_valence_band_eV": 2.24, "as_percent_of_its_gap": 43, "steps": [{"from_charge": 1, "to_charge": 0, "G₀W₀'s_level_with_the_atoms_held_eV": 3.61, "r²SCAN's_relaxation_energy_eV": 1.39, "change_in_a_larger_supercell_eV": 0.02}]}, "(0/−1)": {"r²SCAN's_level_as_percent_of_HSE06's_gap": 44, "G₀W₀'s_level_above_its_valence_band_eV": 2.3, "as_percent_of_its_gap": 44, "steps": [{"from_charge": -1, "to_charge": 0, "G₀W₀'s_level_with_the_atoms_held_eV": 1.23, "r²SCAN's_relaxation_energy_eV": 1.12, "change_in_a_larger_supercell_eV": -0.05}]}, "(−1/−2)": {"r²SCAN's_level_as_percent_of_HSE06's_gap": 58, "G₀W₀'s_level_above_its_valence_band_eV": 3.02, "as_percent_of_its_gap": 57, "steps": [{"from_charge": -1, "to_charge": -2, "G₀W₀'s_level_with_the_atoms_held_eV": 4.67, "r²SCAN's_relaxation_energy_eV": 1.7, "change_in_a_larger_supercell_eV": 0.04}]}, "(−2/−3)": {"r²SCAN's_level_as_percent_of_HSE06's_gap": 61, "G₀W₀'s_level_above_its_valence_band_eV": 3.24, "as_percent_of_its_gap": 62, "steps": [{"from_charge": -3, "to_charge": -2, "G₀W₀'s_level_with_the_atoms_held_eV": 2.35, "change_in_a_larger_supercell_eV": -0.04}]}}}}, "HSE06": {"method": {"name": "HSE06 supercell at one k-point, with the atoms relaxed from where r²SCAN left them after a search in PBEsol, and also from where the other hybrid did, and corrected for its size, with r²SCAN's changes of energy in a larger supercell of 160 atoms", "program": "Our DFT code, after the semilocal runs in VASP 6.6.1, with our own scripts for the search, the relaxations and the size correction", "known_error": "As it's run here, against 33 measured levels of 4d and 5d metals on a site (21 in Si or Ge), this method was 0.12 eV off on average, or 10% of the gap (32% at worst), and mostly too high, where guessing mid-gap is 26% off. Any that it didn't find in the gap (6) count as at its edge. That passed our mark. The tests of the method as it's run here weren't blind: the calculation, and our rules for which values count, were refined after results on those cases had been seen, though nothing was fitted to them."}, "values": {"host_band_gap_eV": 4.94, "stable_charges": null, "transition_levels": [{"charges": "+1/0", "above_valence_band_eV": 1.92, "below_conduction_band_eV": 3.02}, {"charges": "0/-1", "above_valence_band_eV": 1.94, "below_conduction_band_eV": 3.01}, {"charges": "-1/-2", "above_valence_band_eV": 2.64, "below_conduction_band_eV": 2.3}, {"charges": "-2/-3", "above_valence_band_eV": 3.08, "below_conduction_band_eV": 1.87}]}}, "DD-RSH-CAM": {"method": {"name": "DD-RSH-CAM supercell at one k-point, with the atoms relaxed from where r²SCAN left them after a search in PBEsol, and also from where the other hybrid did, and corrected for its size, with r²SCAN's changes of energy in a larger supercell of 160 atoms", "program": "Our DFT code, after the semilocal runs in VASP 6.6.1, with our own scripts for the search, the relaxations and the size correction", "known_error": "As it's run here, against 31 measured levels of 4d and 5d metals on a site (21 in Si or Ge), this method was 0.17 eV off on average, or 13% of the gap (32% at worst), and mostly too high, where guessing mid-gap is 25% off. Any that it didn't find in the gap (6) count as at its edge. That passed our mark. It gave no value for 2 more. The tests of the method as it's run here weren't blind: the calculation, and our rules for which values count, were refined after results on those cases had been seen, though nothing was fitted to them."}, "values": {"host_band_gap_eV": 6.22, "stable_charges": [3, 1, -1, -2, -3], "further_charges_may_be_stable": true, "transition_levels": [{"charges": "+3/+1", "above_valence_band_eV": 1.68, "below_conduction_band_eV": 4.54}, {"charges": "+1/-1", "above_valence_band_eV": 2.41, "below_conduction_band_eV": 3.81}, {"charges": "-1/-2", "above_valence_band_eV": 3.55, "below_conduction_band_eV": 2.66}, {"charges": "-2/-3", "above_valence_band_eV": 4.31, "below_conduction_band_eV": 1.91}], "capture_of_a_carrier": {"charge_before": -2, "captures": "hole", "zero_phonon_line_eV": 3.55, "relaxation_energy_eV": 1.76, "mean_phonon_energy_meV": null, "huang_rhys_factor": null, "classical_barrier_to_nonradiative_capture_eV": null, "emission_peak_if_radiative_eV": 1.8, "emission_width_at_300_K_eV": null}}}}, "formation_energy_from_the_elements_in_mid_gap": {"about": "The guest comes from its element at 0 K, and any atom that it replaces returns to its own, so no compound limits their chemical potentials. The Fermi level is in the middle of HSE06's gap, and each method has its own lowest charge there. The elements have r²SCAN's structures and magnetic orders in each method, but for weak moments and moves worth under 0.05 eV, and any change that r²SCAN found in a larger supercell is added in each. Unless it's noted otherwise, the r²SCAN and rev-vdW-DF2 values are VASP's, shifted by our DFT code's difference from it on single points in r²SCAN. The HSE06 value comes from the same code and supercells as its levels, with no dispersion forces. The rev-vdW-DF2 value comes from single points in VASP on r²SCAN's structures and spins, at each charge within 0.5 eV of the lowest in r²SCAN. HSE06's and rev-vdW-DF2's formation energies haven't been checked against measurements. HSE06's value rests on elemental La and Pd, and a hybrid is poorly suited to a metal with partly filled d bands.", "r²SCAN": {"program": "VASP, shifted towards our DFT code", "charge": -1, "energy_eV": 9.36}, "HSE06": {"program": "our DFT code", "charge": -1, "energy_eV": 9.11, "by_charge_with_fermi_level_at_valence_band_top_eV": {"+1": 7.73, "0": 9.65, "−1": 11.59, "−2": 14.23, "−3": 17.3}}, "rev-vdW-DF2": {"program": "VASP, shifted towards our DFT code", "charge": -1, "energy_eV": 9.02}, "agreement": {"on_the_sign": "they agree", "spread_eV": 0.34, "spread_as_percent_of_the_mean_size": 4}}, "explaining_quantities": {"about": "These are for the first supercell, and the charges that came out stable, except those whose energy is only an estimate. Each functional relaxes from the last one's structure, and stops once it's predicted to gain under 8 meV more (16 in r²SCAN, after its first step), so distances may be a few hundredths of an Å off its own minimum, or still the last one's. One k-point can split bonds that should be equal, by as much as 6% for a soft centre in a narrow gap, and so a splitting of that size doesn't show a real distortion. A guest's move off its site may be false too. Orbitals are Kohn–Sham ones at the supercell's one k-point, which misses the band edges, and count from that functional's own valence-band top with no correction for the cell's charge, so they aren't transition levels. The nearest atoms needn't all be bonded.", "host_band_edges_on_r²SCAN's_structure_with_the_mean_potentials_aligned": {"r²SCAN": {"valence_band_top_eV": 0.0, "conduction_band_bottom_eV": 3.9}, "HSE06": {"valence_band_top_eV": -0.68, "conduction_band_bottom_eV": 4.25}}, "host_static_permittivity_in_r²SCAN_principal_values": [17.3, 17.3, 17.3], "r²SCAN": {"moments_and_shares": "within VASP's atomic spheres", "nearest_atoms_of_the_replaced_atom_Å": {"O": [2.45, 2.45, 2.45, 2.45, 2.45, 2.45]}, "by_charge": {"+4": {"is_settled": false, "nearest_atoms_Å": {"O": [1.97, 2.01, 2.01, 2.02]}, "guest_off_its_site_Å": 0.35, "largest_move_of_a_host_atom_Å": 0.89, "the_cell's_moment_μB": 1, "moment_on_the_guest_μB": 0.22, "highest_filled_orbital": {"eV": -0.1, "percent_on_the_guest": 6}, "lowest_empty_orbital": {"eV": 0.07, "percent_on_the_guest": 27}}, "+3": {"is_settled": false, "nearest_atoms_Å": {"O": [2.05, 2.05, 2.05, 2.05, 2.05, 2.05]}, "guest_off_its_site_Å": 0.0, "largest_move_of_a_host_atom_Å": 0.44, "the_cell's_moment_μB": 2, "moment_on_the_guest_μB": 0.44, "highest_filled_orbital": {"eV": -0.07, "percent_on_the_guest": 23}, "lowest_empty_orbital": {"eV": 0.01, "percent_on_the_guest": 29}}, "+2": {"nearest_atoms_Å": {"O": [2.06, 2.06, 2.06, 2.1, 2.1]}, "guest_off_its_site_Å": 0.0, "largest_move_of_a_host_atom_Å": 0.43, "the_cell's_moment_μB": 1, "moment_on_the_guest_μB": 0.3, "highest_filled_orbital": {"eV": 0.0, "percent_on_the_guest": 28}, "lowest_empty_orbital": {"eV": 0.11, "percent_on_the_guest": 34}}, "+1": {"nearest_atoms_Å": {"O": [2.12, 2.12, 2.12, 2.12, 2.12, 2.12]}, "guest_off_its_site_Å": 0.0, "largest_move_of_a_host_atom_Å": 0.36, "the_cell's_moment_μB": 0, "highest_filled_orbital": {"eV": 0.15, "percent_on_the_guest": 36}, "lowest_empty_orbital": {"eV": 2.23, "percent_on_the_guest": 52}}, "0": {"nearest_atoms_Å": {"O": [2.14, 2.15, 2.15, 2.15, 2.46, 2.66]}, "guest_off_its_site_Å": 0.05, "largest_move_of_a_host_atom_Å": 0.34, "the_cell's_moment_μB": 1, "moment_on_the_guest_μB": 0.64, "highest_filled_orbital": {"eV": 0.66, "percent_on_the_guest": 47}, "lowest_empty_orbital": {"eV": 1.91, "percent_on_the_guest": 66}}, "-1": {"is_settled": false, "nearest_atoms_Å": {"O": [2.16, 2.16, 2.16, 2.17, 3.09, 3.11]}, "guest_off_its_site_Å": 0.0, "largest_move_of_a_host_atom_Å": 0.66, "the_cell's_moment_μB": 0, "highest_filled_orbital": {"eV": 1.18, "percent_on_the_guest": 77}, "lowest_empty_orbital": {"eV": 2.92, "percent_on_the_guest": 63}}, "-2": {"nearest_atoms_Å": {"O": [2.08, 2.1, 2.3], "La": [3.06, 3.2, 3.31]}, "guest_off_its_site_Å": 1.28, "largest_move_of_a_host_atom_Å": 0.45, "the_cell's_moment_μB": 1, "moment_on_the_guest_μB": 0.63, "highest_filled_orbital": {"eV": 1.24, "percent_on_the_guest": 73}, "lowest_empty_orbital": {"eV": 2.39, "percent_on_the_guest": 71}}, "-3": {"nearest_atoms_Å": {"O": [2.1, 2.96, 3.25], "La": [3.07, 3.1]}, "guest_off_its_site_Å": 1.46, "largest_move_of_a_host_atom_Å": 0.53, "the_cell's_moment_μB": 0, "highest_filled_orbital": {"eV": 1.84, "percent_on_the_guest": 80}, "lowest_empty_orbital": {"eV": 4.23, "percent_on_the_guest": 3}}}}, "HSE06": {"moments_and_shares": "Hirshfeld's and Voronoi's, in our DFT code", "nearest_atoms_of_the_replaced_atom_Å": {"O": [2.45, 2.45, 2.45, 2.45, 2.45, 2.45]}, "by_charge": {"+3": {"is_settled": false, "nearest_atoms_Å": {"O": [1.99, 1.99, 2.05, 2.08, 2.08]}, "guest_off_its_site_Å": 0.32, "largest_move_of_a_host_atom_Å": 0.94, "the_cell's_moment_μB": 0, "highest_filled_orbital": {"eV": 0.0, "percent_on_the_guest": 15}, "lowest_empty_orbital": {"eV": 3.24, "percent_on_the_guest": 43}}, "+1": {"is_settled": false, "nearest_atoms_Å": {"O": [2.1, 2.1, 2.1, 2.1, 2.1, 2.1]}, "guest_off_its_site_Å": 0.0, "largest_move_of_a_host_atom_Å": 0.37, "the_cell's_moment_μB": 0, "highest_filled_orbital": {"eV": 0.03, "percent_on_the_guest": 20}, "lowest_empty_orbital": {"eV": 3.52, "percent_on_the_guest": 44}}, "0": {"is_settled": false, "nearest_atoms_Å": {"O": [2.13, 2.13, 2.13, 2.14, 2.45, 2.67]}, "guest_off_its_site_Å": 0.05, "largest_move_of_a_host_atom_Å": 0.35, "the_cell's_moment_μB": 1, "moment_on_the_guest_μB": 0.66, "highest_filled_orbital": {"eV": 0.55, "percent_on_the_guest": 30}, "lowest_empty_orbital": {"eV": 3.12, "percent_on_the_guest": 60}}, "-1": {"is_settled": false, "nearest_atoms_Å": {"O": [2.16, 2.16, 2.17, 2.17, 3.08, 3.09]}, "guest_off_its_site_Å": 0.0, "largest_move_of_a_host_atom_Å": 0.65, "the_cell's_moment_μB": 0, "highest_filled_orbital": {"eV": 0.97, "percent_on_the_guest": 62}, "lowest_empty_orbital": {"eV": 4.26, "percent_on_the_guest": 53}}, "-2": {"is_settled": false, "nearest_atoms_Å": {"O": [2.11, 2.3], "La": [3.04, 3.18, 3.35]}, "guest_off_its_site_Å": 1.27, "largest_move_of_a_host_atom_Å": 0.47, "the_cell's_moment_μB": 1, "moment_on_the_guest_μB": 0.71, "highest_filled_orbital": {"eV": 1.18, "percent_on_the_guest": 50}, "lowest_empty_orbital": {"eV": 3.8, "percent_on_the_guest": 62}}, "-3": {"is_settled": false, "nearest_atoms_Å": {"O": [2.11, 2.99, 3.21], "La": [3.05, 3.07]}, "guest_off_its_site_Å": 1.49, "largest_move_of_a_host_atom_Å": 0.56, "the_cell's_moment_μB": 0, "highest_filled_orbital": {"eV": 1.98, "percent_on_the_guest": 69}, "lowest_empty_orbital": {"eV": 5.29, "percent_on_the_guest": 2}}}}, "DD-RSH-CAM": {"moments_and_shares": "Hirshfeld's and Voronoi's, in our DFT code", "nearest_atoms_of_the_replaced_atom_Å": {"O": [2.45, 2.45, 2.45, 2.45, 2.45, 2.45]}, "by_charge": {"+4": {"is_settled": false, "nearest_atoms_Å": {"O": [1.95, 1.96, 1.96, 2.03, 2.03]}, "guest_off_its_site_Å": 0.4, "largest_move_of_a_host_atom_Å": 0.95, "the_cell's_moment_μB": 1, "moment_on_the_guest_μB": 0.04, "highest_filled_orbital": {"eV": -0.11, "percent_on_the_guest": 1}, "lowest_empty_orbital": {"eV": 3.98, "percent_on_the_guest": 3}}, "+3": {"nearest_atoms_Å": {"O": [1.96, 1.96, 2.04, 2.05, 2.05, 2.06]}, "guest_off_its_site_Å": 0.32, "largest_move_of_a_host_atom_Å": 0.96, "the_cell's_moment_μB": 0, "highest_filled_orbital": {"eV": -0.09, "percent_on_the_guest": 7}, "lowest_empty_orbital": {"eV": 4.9, "percent_on_the_guest": 44}}, "+1": {"nearest_atoms_Å": {"O": [2.08, 2.08, 2.08, 2.08, 2.08, 2.08]}, "guest_off_its_site_Å": 0.0, "largest_move_of_a_host_atom_Å": 0.39, "the_cell's_moment_μB": 0, "highest_filled_orbital": {"eV": -0.01, "percent_on_the_guest": 1}, "lowest_empty_orbital": {"eV": 5.17, "percent_on_the_guest": 44}}, "-1": {"nearest_atoms_Å": {"O": [2.42, 2.42, 2.42, 2.42, 2.42, 2.43]}, "guest_off_its_site_Å": 0.0, "largest_move_of_a_host_atom_Å": 0.09, "the_cell's_moment_μB": 2, "moment_on_the_guest_μB": 1.52, "highest_filled_orbital": {"eV": 0.35, "percent_on_the_guest": 17}, "lowest_empty_orbital": {"eV": 5.73, "percent_on_the_guest": 69}}, "-2": {"nearest_atoms_Å": {"O": [2.12, 2.13, 2.32], "La": [3.06, 3.19, 3.4]}, "guest_off_its_site_Å": 1.22, "largest_move_of_a_host_atom_Å": 0.49, "the_cell's_moment_μB": 1, "moment_on_the_guest_μB": 0.8, "highest_filled_orbital": {"eV": 1.02, "percent_on_the_guest": 44}, "lowest_empty_orbital": {"eV": 5.67, "percent_on_the_guest": 57}}, "-3": {"nearest_atoms_Å": {"O": [2.11, 3.01, 3.23], "La": [3.07, 3.08]}, "guest_off_its_site_Å": 1.48, "largest_move_of_a_host_atom_Å": 0.61, "the_cell's_moment_μB": 0, "highest_filled_orbital": {"eV": 2.38, "percent_on_the_guest": 70}, "lowest_empty_orbital": {"eV": 6.6, "percent_on_the_guest": 2}}}}}, "structure": {"host": {"relaxed_in": "r²SCAN", "relaxed_by": "our DFT code", "cell": {"a": 11.379}, "sites": [["La", "8a", 0, 0, 0], ["La", "24d", 0.2789, 0, 0.25], ["O", "48e", 0.102, 0.1393, 0.6285]], "starting_structure": "a calculated one from the Materials Project"}, "defect_in_r²SCAN": {"supercell_vectors_Å": [[0.0, 0.0, -11.379], [0.0, 11.379, 0.0], [11.379, 0.0, 0.0]], "the_16_nearest_atoms_from_the_guest_by_charge_Å": {"+4, not settled": [["O", -1.2, 0.77, -1.36], ["O", -1.21, -1.34, 0.88], ["O", -0.75, 1.32, 1.31], ["O", 1.45, 1.14, -0.81], ["O", 1.48, -1.2, 0.82], ["O", 1.21, -1.6, -0.6], ["La", -2.65, 2.31, 0.05], ["La", 0.19, 2.61, -2.45], ["La", -2.26, -0.19, 2.88], ["La", 2.78, -0.17, -2.77], ["La", 0.28, -3.08, 2.49], ["La", -2.93, -0.28, -2.84], ["La", 0.31, 2.63, 3.18], ["La", -2.62, -3.38, -0.04], ["La", 3.09, 2.97, 0.09], ["O", -1.35, 3.98, -1.15]], "+3, not settled": [["O", 1.3, -0.83, 1.35], ["O", -1.3, 0.83, -1.35], ["O", 0.83, -1.34, -1.31], ["O", -0.83, 1.34, 1.3], ["O", -1.35, -1.3, 0.83], ["O", 1.34, 1.3, -0.83], ["La", 2.79, -2.44, -0.05], ["La", -2.8, 2.44, 0.04], ["La", -2.45, -0.04, 2.8], ["La", 2.45, 0.05, -2.8], ["La", 0.04, -2.81, 2.45], ["La", -0.04, 2.82, -2.46], ["La", -2.84, -3.16, -0.06], ["La", -3.17, -0.07, -2.84], ["La", 2.85, 3.16, 0.06], ["La", 3.17, 0.06, 2.84]], "+2": [["O", 1.35, 1.3, -0.84], ["O", -1.35, -1.31, 0.83], ["O", 1.31, -0.85, 1.35], ["O", -1.31, 0.84, -1.36], ["O", -0.88, 1.37, 1.32], ["O", 0.88, -1.37, -1.33], ["La", 0.05, -2.79, 2.43], ["La", -0.05, 2.78, -2.43], ["La", -2.44, -0.03, 2.8], ["La", -2.8, 2.44, 0.05], ["La", 2.8, -2.44, -0.05], ["La", 2.44, 0.03, -2.8], ["La", 0.06, 2.82, 3.15], ["La", 3.15, 0.06, 2.83], ["La", -0.06, -2.83, -3.15], ["La", -3.16, -0.07, -2.84]], "+1": [["O", -0.89, 1.39, 1.34], ["O", 1.34, -0.89, 1.38], ["O", 0.9, -1.38, -1.34], ["O", -1.33, 0.9, -1.38], ["O", -1.38, -1.34, 0.9], ["O", 1.39, 1.34, -0.89], ["La", 0.05, -2.77, 2.42], ["La", -2.42, -0.04, 2.78], ["La", -2.77, 2.42, 0.04], ["La", 2.43, 0.05, -2.77], ["La", 2.78, -2.42, -0.04], ["La", -0.03, 2.78, -2.42], ["La", -3.14, -0.06, -2.82], ["La", -2.82, -3.15, -0.06], ["La", -0.06, -2.82, -3.15], ["La", 0.06, 2.83, 3.15]], "0": [["O", 1.37, -0.95, 1.35], ["O", 1.43, 1.28, -0.96], ["O", -1.35, 0.91, -1.4], ["O", -1.41, -1.33, 0.92], ["O", -1.13, 1.6, 1.48], ["O", 1.24, -1.73, -1.6], ["La", -0.02, 2.72, -2.44], ["La", 0.05, -2.78, 2.38], ["La", -2.43, -0.02, 2.76], ["La", -2.79, 2.44, 0.02], ["La", 2.46, -0.06, -2.81], ["La", 2.83, -2.49, -0.08], ["La", 3.16, 0.02, 2.78], ["La", 2.83, 3.11, 0.01], ["La", 0.04, 2.81, 3.14], ["La", -3.12, -0.07, -2.84]], "-1, not settled": [["O", -1.38, 0.98, -1.34], ["O", 1.39, -0.98, 1.34], ["O", -1.45, -1.26, 1.0], ["O", 1.45, 1.26, -1.0], ["O", -1.52, 2.01, 1.78], ["O", 1.54, -2.02, -1.79], ["La", 0.02, -2.71, 2.39], ["La", -0.02, 2.72, -2.39], ["La", -2.46, 0.09, 2.79], ["La", 2.47, -0.09, -2.79], ["La", 2.85, -2.51, -0.04], ["La", -2.85, 2.51, 0.04], ["La", -3.12, -0.03, -2.79], ["La", -2.8, -3.12, -0.04], ["La", 3.13, 0.03, 2.79], ["La", 2.8, 3.12, 0.03]], "-2": [["O", 0.39, 1.5, -1.4], ["O", 0.2, -1.35, 1.6], ["O", 0.0, -1.68, -1.57], ["La", 1.59, -2.61, -0.09], ["La", 1.26, -0.07, -2.94], ["La", 1.88, -0.05, 2.72], ["O", 2.84, 1.43, 1.06], ["La", 1.56, 3.13, -0.09], ["O", -2.68, 1.8, 1.53], ["O", 2.99, -1.25, -1.73], ["O", -2.95, 1.36, -1.98], ["O", -3.16, -1.71, 1.32], ["O", 3.27, -1.66, 1.37], ["La", -1.36, -2.88, 2.38], ["La", -1.29, 2.77, -2.62], ["O", 0.2, 1.1, 4.0]], "-3": [["O", 0.29, 1.33, -1.57], ["O", 0.07, -1.5, 1.47], ["O", 0.03, -2.2, -1.99], ["La", 1.76, -0.18, 2.51], ["La", 1.42, -2.74, -0.26], ["O", 2.82, 1.31, 0.91], ["La", 1.42, 2.91, -0.24], ["La", 1.08, -0.31, -3.08], ["O", -2.85, 1.65, 1.37], ["O", 2.9, -1.41, -1.92], ["O", 3.18, -1.8, 1.2], ["O", -3.09, 1.19, -2.17], ["O", 0.08, 0.93, 3.85], ["O", -3.32, -1.89, 1.15], ["La", -1.48, -3.03, 2.21], ["La", -1.41, 2.58, -2.78]]}}}, "notes": {"on all the methods": ["Charges from +5 to −3 were calculated, in a supercell of 80 atoms whose images lie 11.4 Å apart. There, at one mean-value k-point, away from Γ, VASP relaxed 178 defect structures with PBEsol, and then, with r²SCAN, the best at each charge that the defect held. A relaxation stops, often at its first step in the second functional, once it is predicted to gain under 4 meV more in the first or 8 meV in the second (16 after its first step), and that gain is counted. One that runs out of steps may have up to 50 meV left. The size correction (after Kumagai and Oba) uses a static permittivity of 17.3. Of the structures in PBEsol, 56 began from random distortions on the reported site, at charges of +4, +3, +2, +1, 0, −1, −2 and −3, and ten of these came to no usable end. Where PBEsol left other forms near the best there, the lowest few were relaxed in r²SCAN too. Last, 20 in PBEsol began from the best structure of a nearby charge. That stage found no clearly lower state that is counted. Each of two sites of La had its own search through the charges. The numbers here are for the site La1, on which the defect costs least in r²SCAN, to within 0.05 eV, at a charge of +1.", "The levels on the other site are only for information, and are from r²SCAN's energies in the first supercell, counted from HSE06's valence-band top. On La2 it costs 0.31 eV less in mid-gap, and has (+4/+3) at 0.36 eV; (+3/+2) at 0.55 eV; (+2/+1) at 1.01 eV; (+1/0) at 1.53 eV; (0/−1) at 1.86 eV; (−1/−3) at 2.90 eV.", "Only the nearest neighbours are listed, so longer bonds may be left out.", "An element's sites are numbered in the order in which the structure lists them.", "Every value leaves out spin–orbit coupling, which in r²SCAN hardly changes the host's gap.", "The host was relaxed with its symmetry kept. On a coarser k-mesh that both codes took, VASP's gap with the supercell's PAW files differs from our DFT code's in HSE06 by +0.018 eV (+0.4%), and in DD-RSH-CAM by −0.001 eV (+0.0%).", "DD-RSH-CAM's share of exact exchange comes from the electronic permittivity in r²SCAN, and wasn't made self-consistent. Fitted to the screening in the random-phase approximation on r²SCAN's bands, its inverse range is 1.35 Å⁻¹.", "The search can still miss a lower structure. In 91 settled defects of a random sample, twelve further random starting structures at each charge that they held lowered the least energy at some Fermi level by over 0.1 eV in 11, in r²SCAN's first supercell. The median of those falls was 0.4 eV (17% of the gap), and the largest 1.9 eV. Counting unstable charges too, 27 of 424 states fell by over 0.1 eV. This record's values include no such further random structures.", "To scale any error here, 0.1 eV is 2% of this crystal's gap in HSE06. The tests and other runs of ours that the methods' notes cite mostly used earlier builds of the programs."], "on r²SCAN": ["Aligned by the mean electrostatic potential, HSE06's valence-band top lies 0.67 eV below r²SCAN's, and its conduction-band bottom 0.35 eV above r²SCAN's, whose gap is 3.90 eV with the supercell's settings. Unless it is said below, a deep level stays put while those edges move, so its depth changes by that edge's shift.", "With r²SCAN, VASP also relaxed the states that are stable or nearly so in a larger supercell, of 160 atoms whose images lie 16.1 Å apart, and corrected them likewise. That changed their energies by +0.08 eV at +4, +0.03 eV at +3, 0.00 eV at +2, −0.02 eV at +1, 0.00 eV at 0, −0.05 eV at −1, −0.01 eV at −2 and −0.06 eV at −3. The results include those changes, while the structures and the relaxation that follows a capture are the first cell's. Any other charge takes the change of the nearest one that was repeated. Counting from the valence-band top, the first cell alone gave (+4/+3) at 0.14 eV; (+3/+2) at 0.38 eV; (+2/+1) at 0.64 eV; (+1/0) at 2.12 eV; (0/−1) at 2.23 eV; (−1/−2) at 2.83 eV; (−2/−3) at 3.03 eV. Not all of that is settled.", "It isn't clear whether one of its orbitals shifts with a band edge from r²SCAN to HSE06, which leaves its level (+4/+3) and its level (+3/+2) unsettled.", "At a charge of −1, it has 4 O at 2.16 Å, where La had 6 O at 2.45 Å (of which 2 O are now 3.10 Å away). At a charge of −2, with one unpaired electron and 72% of the atoms' spin on one Pd, it has 3 O at 2.08 to 2.30 Å, where La had 6 O at 2.45 Å (of which 3 O are now 3.57 to 3.83 Å away), and lies 1.3 Å off the site. At a charge of 0, with one unpaired electron and 66% of the atoms' spin on one Pd, it has 5 O at 2.14 to 2.46 Å, where La had 6 O at 2.45 Å (of which 1 O is now 2.66 Å away). At a charge of +1, it has 6 O at 2.12 Å, where La had 6 O at 2.45 Å.", "Of that relaxation, 0.31 eV is the correction for the cell's size, mostly for the ions' polarisation beyond it. The motion and its forces are only those within the cell. By the forces that set off that motion, the phonons' mean energy is 42 meV, and so the Huang–Rhys factor is 30. That makes the band 0.54 eV wide at half its height in the cold, and 0.66 eV at 300 K. The two states' parabolas cross 0.44 eV up, which is the classical barrier to capture without light. Any error in HSE06's gap passes into these energies. Stiff modes rule the phonons' mean energy, so the Huang–Rhys factor is a lower bound. This isn't the light of a transition within Pd's own d or f shells, which wasn't calculated. In our tests of an earlier version of this method in GaN, emission peaks were 0.15 to 0.9 eV too low, or 4 to 26% of its gap.", "Where Pd has a partly filled d or f shell, its levels are less sure, since r²SCAN misplaces such a shell. The spin isn't settled, since in the first supercell, with no unpaired electrons the charge of +3 lies only about 0.11 eV higher than with two; and with two unpaired electrons the charge of −1 lies only about 0.04 eV higher than with none. Much of the conduction-band bottom lies on La, whose 4f levels r²SCAN misplaces, so the defect's levels are less sure than usual.", "At a charge of +4, some of the holes are in a bond between the host's own O atoms. In r²SCAN the lowest such bond that we found in the perfect crystal, calculated likewise, has its own level (+2/0) 0.42 eV above the valence-band top. The defect's state in r²SCAN lies 0.40 eV higher than it would with such holes in such bonds far away, so they are taken as the host's, and that method counts no charge from +4 up. Whether a charge more positive than +3 is stable isn't known, since that turns on an energy that this method can't give.", "These numbers aren't settled, and are only for information. With the Fermi level at the valence-band top, the formation energy came out at −0.57 eV at a charge of +4 and −0.48 eV at +3. Counted from the valence-band top, the runs put the level (+4/+3) at 0.09 eV and the level (+3/+2) at 0.35 eV.", "O₂ is taken as no richer than at 1000 K and 1 bar, and all else is at 0 K. With the Fermi level less than 0.06 eV above the valence-band top, or less than 1.37 eV below the conduction-band bottom, its energy is below zero, so it would form until it had pushed the Fermi level back.", "The level (+2/+1) lies inside r²SCAN's own valence band, and would leave the gap if it moved with that edge to HSE06's. The charges 0 and −2 are stable by 0.05 eV at most, which is within this method's error, so they may not all be stable. Its structure at a charge of +3 and +2 isn't described here, and may differ by bonds that are broken or made. HSE06 often makes so wide a gap too narrow, by a few tenths of an eV or, in the widest, by over 2 eV, so levels may lie further from one edge or both than is given, and one just inside the true gap may be missed. The edges' error also passes into the formation energies of charged states, and of those with a shallow or localised carrier.", "The chemical potentials rest on energies at 0 K in r²SCAN, by our DFT code, of the elements, the host and any competing phases, each relaxed within its symmetry and searched for lower magnetic states in small cells. Those phases were picked from lists of known and predicted crystals by earlier calculations and learned potentials' estimates, so one may have been missed. Unmeasured cells that seem to be only the host with a little of the guest weren't counted.", "By these energies, which may misrank them, this crystal lies at least 2 meV per atom above another form of its formula. Competing phases that are at least four fifths that formula were raised by as much for that part of their atoms, or that difference would count many times over."], "on HSE06": ["Our DFT code then relaxed the perfect cell and twelve of the defect's structures in HSE06, on the same lattice. The perfect cell's atoms moved by up to 0.01 Å, which gained 0.01 eV, and the defect's structures were given the same moves beforehand. The valence-band top and the gap of 4.94 eV are HSE06's by our DFT code for the crystal's own cell, whose atoms were relaxed likewise, but on a k-mesh and with its symmetry kept. That widened the gap by 0.02 eV.", "At a charge of +3, some of the holes are in a bond between the host's own O atoms. In HSE06 the lowest such bond that we found in the perfect crystal, calculated likewise, has its own level (+2/0) 0.59 eV above the valence-band top. The defect's state in HSE06 lies only 0.14 eV lower than it would with such holes in such bonds far away, so they are taken as the host's, and that method counts no charge from +3 up. Whether a charge more positive than +1 is stable isn't known.", "At each structure's end our DFT code searched for a lower electronic state, with the net spin free. The atoms were held in that search, so it can miss a state that is lower only once they have moved. For the states that count it found none more than 0.03 eV lower.", "At a charge of +4 the defect was also relaxed from the structure and spin that it has in DD-RSH-CAM, which gave no clearly lower state that it holds tightly. At a charge of −1 the defect was also relaxed from the structure and spin that it has in DD-RSH-CAM, which gave no clearly lower state that it holds tightly.", "With r²SCAN, VASP also relaxed the states that are stable or nearly so in a larger supercell, of 160 atoms whose images lie 16.1 Å apart, and corrected them likewise. That changed their energies by +0.08 eV at +4, +0.03 eV at +3, 0.00 eV at +2, −0.02 eV at +1, 0.00 eV at 0, −0.05 eV at −1, −0.01 eV at −2 and −0.06 eV at −3. HSE06 wasn't run in that cell, and its energies at those charges are given the same changes. Any other charge takes the change of the nearest one that was repeated.", "As the Fermi level rises through the gap, the defect's charge seems to go from +3 to +1, then 0, then −1, then −2, then −3. (+3/+1) isn't settled, and came out 0.66 eV above the valence-band top and 4.29 eV below the conduction-band bottom. It takes more than one electron at once (negative U), and there the charge +2 lies 0.32 eV higher. (+1/0) lies 1.92 eV above the valence-band top and 3.02 eV below the conduction-band bottom. (0/−1) lies 1.94 eV above the valence-band top and 3.01 eV below the conduction-band bottom. (−1/−2) lies 2.64 eV above the valence-band top and 2.30 eV below the conduction-band bottom. (−2/−3) lies 3.08 eV above the valence-band top and 1.87 eV below the conduction-band bottom.", "Counting from the valence-band top, the study from r²SCAN's energies, in HSE06's gap of 4.92 eV on r²SCAN's structure, has (+4/+3) at 0.09 eV; (+3/+2) at 0.35 eV; (+2/+1) at 0.62 eV; (+1/0) at 2.14 eV; (0/−1) at 2.18 eV; (−1/−2) at 2.87 eV; (−2/−3) at 2.98 eV. Not all of that study's levels are settled.", "At a charge of −1, it has 4 O at 2.17 Å, where La had 6 O at 2.45 Å (of which 2 O are now 3.09 Å away). At a charge of 0, with one unpaired electron and 66% of the atoms' spin on one Pd, it has 5 O at 2.13 to 2.45 Å, where La had 6 O at 2.45 Å (of which 1 O is now 2.67 Å away). At a charge of +1, it has 6 O at 2.10 Å, where La had 6 O at 2.45 Å. At a charge of −3, it has 2 O at 2.10 Å, where La had 6 O at 2.45 Å (of which 4 O are now 2.99 to 4.02 Å away), and lies 1.5 Å off the site.", "The defect's own relaxation in HSE06 gained 0.27 eV at +4, 0.07 eV at +3, 0.23 eV at +2, 0.03 eV at +1, 0.02 eV at 0, 0.02 eV at −1, 0.02 eV at −2 and 0.02 eV at −3.", "At a charge of −2 the defect can capture a hole from the valence-band top, which frees 2.64 eV. Its luminescence isn't settled, since in one parabola the forces would account for under half of the relaxation within the cell (as where a bond forms or breaks, or more rarely where one k-point sets the two states' unlike orientations apart in energy). The atoms then move, by 14.9 amu^½ Å in mass-weighted distance. Any error in HSE06's gap passes into these energies.", "Where Pd has a partly filled d or f shell, its levels are less sure, since its starting structures and spins come from semilocal functionals, and a hybrid too can misplace such a shell. Much of the conduction-band bottom lies on La, whose 4f levels r²SCAN misplaces, so the defect's levels are less sure than usual.", "The charge 0 is stable by only 0.01 eV, which is within this method's error, so it may not be stable at all. HSE06 often makes so wide a gap too narrow, by a few tenths of an eV or, in the widest, by over 2 eV, so levels may lie further from one edge or both than is given, and one just inside the true gap may be missed."], "on DD-RSH-CAM": ["Our DFT code then relaxed the perfect cell and eleven of the defect's structures in DD-RSH-CAM, on the same lattice. The perfect cell's atoms moved by up to 0.01 Å, which gained 0.02 eV, and the defect's structures were given the same moves beforehand. The valence-band top and the gap of 6.22 eV are DD-RSH-CAM's by our DFT code for the crystal's own cell, whose atoms were relaxed likewise, but on a k-mesh and with its symmetry kept. That widened the gap by 0.03 eV. DD-RSH-CAM's share of exact exchange falls from 100% at short range to 25% at long range, which is the inverse of the crystal's electronic permittivity, and is half way between at 0.4 Å.", "At a charge of +4, some of the holes are in a bond between the host's own O atoms. In DD-RSH-CAM the lowest such bond that we found in the perfect crystal, calculated likewise, has its own level (+2/0) 1.57 eV above the valence-band top. The defect's state in DD-RSH-CAM lies 0.11 eV higher than it would with such holes in such bonds far away, so that method counts no charge from +4 up. Whether a charge more positive than +3 is stable isn't known.", "At each structure's end our DFT code searched for a lower electronic state, with the net spin free. The atoms were held in that search, so it can miss a state that is lower only once they have moved. For the states that count it found none more than 0.03 eV lower.", "At a charge of +4 the defect was also relaxed from the structure and spin that it has in HSE06, which gave the state that counts, whose gain on relaxing is from there.", "With r²SCAN, VASP also relaxed the states that are stable or nearly so in a larger supercell, of 160 atoms whose images lie 16.1 Å apart, and corrected them likewise. That changed their energies by +0.08 eV at +4, +0.03 eV at +3, 0.00 eV at +2, −0.02 eV at +1, 0.00 eV at 0, −0.05 eV at −1, −0.01 eV at −2 and −0.06 eV at −3. DD-RSH-CAM wasn't run in that cell, and its energies at those charges are given the same changes. Any other charge takes the change of the nearest one that was repeated.", "As the Fermi level rises through the gap, the defect's charge seems to go from +4 to +3, then +1, then −1, then −2, then −3. (+4/+3) isn't settled, and came out 1.25 eV above the valence-band top and 4.97 eV below the conduction-band bottom. (+3/+1) lies 1.68 eV above the valence-band top and 4.54 eV below the conduction-band bottom. It takes more than one electron at once, but there the charge +2 lies 0.10 eV higher, so near that a negative U isn't shown. (+1/−1) lies 2.41 eV above the valence-band top and 3.81 eV below the conduction-band bottom. It takes more than one electron at once, but there the charge 0 lies 0.03 eV higher, so near that a negative U isn't shown. (−1/−2) lies 3.55 eV above the valence-band top and 2.66 eV below the conduction-band bottom. (−2/−3) lies 4.31 eV above the valence-band top and 1.91 eV below the conduction-band bottom.", "Counting from the valence-band top, the study from r²SCAN's energies, in HSE06's gap of 4.9 eV, has (+4/+3) at 0.09 eV; (+3/+2) at 0.35 eV; (+2/+1) at 0.62 eV; (+1/0) at 2.14 eV; (0/−1) at 2.18 eV; (−1/−2) at 2.87 eV; (−2/−3) at 2.98 eV. Not all of that study's levels are settled.", "At a charge of −1, with two unpaired electrons and 75% of the atoms' spin on one Pd, it has 6 O at 2.42 Å, where La had 6 O at 2.45 Å. At a charge of −2, with one unpaired electron and 79% of the atoms' spin on one Pd, it has 3 O at 2.12 to 2.32 Å, where La had 6 O at 2.45 Å (of which 3 O are now 3.60 to 3.81 Å away), and lies 1.2 Å off the site. At a charge of +1, it has 6 O at 2.08 Å, where La had 6 O at 2.45 Å. At a charge of −3, it has 2 O at 2.10 Å, where La had 6 O at 2.45 Å (of which 4 O are now 3.01 to 4.01 Å away), and lies 1.5 Å off the site. At a charge of +3, it has 6 O at 1.96 to 2.06 Å, where La had 6 O at 2.45 Å, and lies 0.3 Å off the site, and 2 O atoms have moved 0.8 to 1.0 Å towards the defect's site, and two O have formed a bond of 1.44 Å.", "The defect's own relaxation in DD-RSH-CAM gained 0.06 eV at +4, 0.18 eV at +3, 0.58 eV at +2, 0.08 eV at +1, 0.05 eV at 0, 0.01 eV at −1, 0.07 eV at −2 and 0.05 eV at −3.", "At a charge of −2 the defect can capture a hole from the valence-band top, which frees 3.55 eV. The atoms then move, by 13.6 amu^½ Å in mass-weighted distance, and give 1.76 eV to phonons, so the emission peaks at 1.80 eV. Of that relaxation, 0.35 eV is the correction for the cell's size, mostly for the ions' polarisation beyond it. The motion and its forces are only those within the cell. Any error in DD-RSH-CAM's gap passes into these energies. So this capture's relaxation may include a step from one well to another, which one pair of parabolas doesn't describe, and no phonon energy, Huang–Rhys factor, barrier or width is given. This isn't the light of a transition within Pd's own d or f shells, which wasn't calculated. This hybrid's light, as it's calculated here, wasn't checked against measurement.", "Where Pd has a partly filled d or f shell, its levels are less sure, since its starting structures and spins come from semilocal functionals, and a hybrid too can misplace such a shell. Much of the conduction-band bottom lies on La, whose 4f levels r²SCAN misplaces, so the defect's levels are less sure than usual.", "In the study in r²SCAN, the last hole at a charge of +3 is bound hardly more deeply, if at all, than one that traps itself in the perfect crystal, which gains 0.36 eV with its self-interaction avoided. So it may belong or pass to the host, and that charge may not be stable. In our tests on oxides of Zn, Cd or main-group metals, DD-RSH-CAM's gap was usually wider than the measured one, in nine of them by 0.7 eV on average. So this gap may be too wide, and levels may lie nearer one edge or both than is given.", "The search can miss holes that are trapped on separate anions, and the hybrid was given a further start for them only where its notes say so, on one choice of atoms. So a state with several holes may lie lower than any here, by some tenths of an eV or more, which would move or add levels on the valence band's side.", "At a charge of +3, some of the holes are in a bond between the host's own O atoms. In DD-RSH-CAM the lowest such bond that we found in the perfect crystal, calculated likewise, has its own level (+2/0) 1.57 eV above the valence-band top. To move two of the defect's holes into one far away would cost 0.23 eV at +3."]}, "run_times": ["HSE06 single point, with a search for lower states, in our DFT code (80 atoms): 20 s on one H100.", "HSE06 relaxation, with a search for lower states, in our DFT code (80 atoms): 20 s on one H100.", "HSE06 band edges of the host in our DFT code (40 atoms): 65 s on 16 vCPUs (Intel Xeon).", "HSE06 relaxation of the host's own cell in our DFT code (40 atoms): 213 s on 8 vCPUs (Intel Xeon).", "HSE06 band edges of the host in our DFT code (40 atoms): 107 s on 8 vCPUs (AMD EPYC).", "HSE06 relaxation, with a search for lower states, in our DFT code, 13 runs (80 atoms): 760 to 7,110 s each on 8 vCPUs (AMD EPYC, Intel Xeon).", "DD-RSH-CAM single point, with a search for lower states, in our DFT code, 2 runs (80 atoms): 868 to 1,658 s each on 8 vCPUs (AMD EPYC).", "DD-RSH-CAM relaxation, with a search for lower states, in our DFT code, 12 runs (80 atoms): 792 to 21,311 s each on 8 vCPUs (AMD EPYC, Intel Xeon).", "DD-RSH-CAM band edges of the host in our DFT code (40 atoms): 56 s on 16 vCPUs (AMD EPYC).", "DD-RSH-CAM relaxation of the host's own cell in our DFT code (40 atoms): 200 s on 8 vCPUs (AMD EPYC).", "DD-RSH-CAM band edges of the host in our DFT code (40 atoms): 292 s on 8 vCPUs (Intel Xeon).", "HSE06 single point, with a search for lower states, in our DFT code (80 atoms): 335 s on 8 vCPUs (AMD EPYC).", "HSE06 single point of a reference in our DFT code, 2 runs (1 to 4 atoms): 21 to 67 s each on 8 vCPUs (AMD EPYC).", "r²SCAN single point, with a search for lower states, in our DFT code, 9 runs (80 atoms): 114 to 254 s each on 8 vCPUs (AMD EPYC, Intel Xeon).", "r²SCAN single point of a reference in our DFT code, 2 runs (1 to 4 atoms): 3 to 5 s each on 8 vCPUs (AMD EPYC).", "G₀W₀ of the host in our DFT code (40 atoms): 53 s on 16 vCPUs (AMD EPYC).", "G₀W₀ of a doped supercell in our DFT code, 3 runs (80 atoms): 141 to 639 s each on 16 vCPUs (Intel Xeon)."]}